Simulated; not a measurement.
{"material": "amorphous Ge₂Ta₂O₉ on GaN", "family": "amorphous insulators on GaN and silicon carbide", "design": {"channel": "GaN", "host": "Ge", "guest": "Ta", "share": 0.5, "nitrogen": 0}, "what": "one periodic stack of amorphous Ge₂Ta₂O₉ and GaN(0001), with two interfaces", "formula": "Ga120Ta16Ge16H18N120O81", "method": "Quenched from the melt with the learned potential PET-MAD, and partly relaxed in r²SCAN with the channel's inner planes held. The barriers use this stack's line-up, HSE06 edges for the channel, and dielectric-dependent PBE0 edges for the vibrating glass. The channel is two mirrored halves, whose backs are capped with hydrogen and face each other across a gap.", "check_against_measurements": {"summary": "Barriers for holes were compared with 18 photoemission values from three groups, mostly of simple oxides on GaN. A change of insulator within one group's values was 0.63 eV off, against 1.03 eV for predicting no change, but among the metal oxides alone it was hardly better than predicting no change. Barriers for electrons failed the same check (1.6 eV off, no better than no change), and oxynitrides, the interface's own dipole and the other properties are unchecked.", "properties": {"barrier for holes": {"bar": "missed, with an error in a change of 0.63 eV, where 0.5 was allowed and predicting no change gives 1.03", "least_change_taken_as_resolved": "0.65 eV"}}, "failed": {"barrier for electrons": "an error in a change of 1.63 eV, against a bar of 0.50 and 1.60 for predicting no change"}}, "known_limit": "Against 12 measured cases on GaN and SiC, ten of this method's conduction edges were within about 0.8 eV, as often high as low. MgO's was about 3 eV too low, and that of an oxide of Al and Ti 1.5 eV too high. So a change in the barrier for electrons between insulators was no better than predicting none.", "caveats": ["By our own rule, a cell is partly crystallised if its cations' strongest Bragg peak is over half a perfect crystal's. Glassy ones have 0.15 to 0.4 of it, and some lie between.", "The hybrid's gaps of these glasses can miss those of real films by about 2 eV either way. Silica's is 9.9 eV against a measured 8.9 (Afanas'ev and Stesmans, 2000), and MgO's barriers on GaN are 2.3 eV for holes and 0.1 for electrons, against a measured 1.2 and 2.8 (Supardan and colleagues, 2019)."], "against_photoemission": "This very pair wasn't compared. In the check's Ta₂O₅ on GaN, the insulator's conduction edge over the channel's valence edge is 0.78 eV above one group's measured value, and the barrier for holes is 0.44 eV above one group's measured value. This design may miss by another amount.", "quench_ps": 13.8, "partly_crystallised": false, "strongest_bragg_peak_of_the_cations": 0.309, "barriers_ev": {"electrons": 2.133, "holes": 1.172}, "r2scan_gap_at_one_k_point_ev": 2.217, "largest_force_left_ev_angstrom": 0.106, "structure_from_learned_potential": {"lattice_angstrom": [[9.567, 5.524, 0.0], [-9.567, 5.524, 0.0], [0.0, 0.0, 45.834]], "sites_fractional": [["Ga", 0.9997, 0.4991, 0.6135], ["Ga", 0.1688, 0.8364, 0.6114], ["Ga", 0.999, 0.0043, 0.6105], ["Ga", 0.1633, 0.3317, 0.6117], ["Ga", 0.332, 0.6636, 0.6122], ["Ga", 0.3311, 0.1654, 0.6125], ["Ga", 0.5008, 0.4948, 0.6142], ["Ga", 0.6672, 0.8315, 0.6128], ["Ga", 0.499, 0.9977, 0.6085], ["Ga", 0.6695, 0.333, 0.6136], ["Ga", 0.8359, 0.6695, 0.6138], ["Ga", 0.8298, 0.1677, 0.6082], ["N", 0.1655, 0.6666, 0.5988], ["N", 0.3326, 0.002, 0.597], ["N", 0.167, 0.1682, 0.5976], ["N", 0.334, 0.4972, 0.5995], ["N", 0.5001, 0.827, 0.5976], ["N", 0.5005, 0.3295, 0.5992], ["N", 0.6657, 0.6626, 0.5993], ["N", 0.8302, 0.9988, 0.5971], ["N", 0.6633, 0.1667, 0.5967], ["N", 0.8356, 0.5033, 0.5993], ["N", 0.0016, 0.8369, 0.5984], ["N", 0.0001, 0.336, 0.5969], ["Ga", 0.1662, 0.6663, 0.5559], ["Ga", 0.3327, 0.0007, 0.555], ["Ga", 0.167, 0.1671, 0.5553], ["Ga", 0.334, 0.4996, 0.5562], ["Ga", 0.5003, 0.8316, 0.5553], ["Ga", 0.5003, 0.3328, 0.5563], ["Ga", 0.6665, 0.6657, 0.5564], ["Ga", 0.8325, 0.9991, 0.5549], ["Ga", 0.6661, 0.1675, 0.5547], ["Ga", 0.8339, 0.5007, 0.5564], ["Ga", 1.0, 0.8334, 0.5557], ["Ga", 0.0008, 0.3346, 0.555], ["N", 0.0, 0.5, 0.5415], ["N", 0.1667, 0.8333, 0.5415], ["N", 0.0, 0.0, 0.5415], ["N", 0.1667, 0.3333, 0.5415], ["N", 0.3333, 0.6667, 0.5415], ["N", 0.3333, 0.1667, 0.5415], ["N", 0.5, 0.5, 0.5415], ["N", 0.6667, 0.8333, 0.5415], ["N", 0.5, 0.0, 0.5415], ["N", 0.6667, 0.3333, 0.5415], ["N", 0.8333, 0.6667, 0.5415], ["N", 0.8333, 0.1667, 0.5415], ["Ga", 0.0, 0.5, 0.4988], ["Ga", 0.1667, 0.8333, 0.4988], ["Ga", 0.0, 0.0, 0.4988], ["Ga", 0.1667, 0.3333, 0.4988], ["Ga", 0.3333, 0.6667, 0.4988], ["Ga", 0.3333, 0.1667, 0.4988], ["Ga", 0.5, 0.5, 0.4988], ["Ga", 0.6667, 0.8333, 0.4988], ["Ga", 0.5, 0.0, 0.4988], ["Ga", 0.6667, 0.3333, 0.4988], ["Ga", 0.8333, 0.6667, 0.4988], ["Ga", 0.8333, 0.1667, 0.4988], ["N", 0.1667, 0.6667, 0.4849], ["N", 0.3333, 1.0, 0.4849], ["N", 0.1667, 0.1667, 0.4849], ["N", 0.3333, 0.5, 0.4849], ["N", 0.5, 0.8333, 0.4849], ["N", 0.5, 0.3333, 0.4849], ["N", 0.6667, 0.6667, 0.4849], ["N", 0.8333, 1.0, 0.4849], ["N", 0.6667, 0.1667, 0.4849], ["N", 0.8333, 0.5, 0.4849], ["N", 0.0, 0.8333, 0.4849], ["N", 1.0, 0.3333, 0.4849], ["Ga", 0.1667, 0.6667, 0.4422], ["Ga", 0.3333, 1.0, 0.4422], ["Ga", 0.1667, 0.1667, 0.4422], ["Ga", 0.3333, 0.5, 0.4422], ["Ga", 0.5, 0.8333, 0.4422], ["Ga", 0.5, 0.3333, 0.4422], ["Ga", 0.6667, 0.6667, 0.4422], ["Ga", 0.8333, 1.0, 0.4422], ["Ga", 0.6667, 0.1667, 0.4422], ["Ga", 0.8333, 0.5, 0.4422], ["Ga", 0.0, 0.8333, 0.4422], ["Ga", 1.0, 0.3333, 0.4422], ["N", 0.0, 0.5, 0.4282], ["N", 0.1667, 0.8333, 0.4282], ["N", 0.0, 0.0, 0.4282], ["N", 0.1667, 0.3333, 0.4282], ["N", 0.3333, 0.6667, 0.4282], ["N", 0.3333, 0.1667, 0.4282], ["N", 0.5, 0.5, 0.4282], ["N", 0.6667, 0.8333, 0.4282], ["N", 0.5, 0.0, 0.4282], ["N", 0.6667, 0.3333, 0.4282], ["N", 0.8333, 0.6667, 0.4282], ["N", 0.8333, 0.1667, 0.4282], ["Ga", 0.0, 0.5, 0.3855], ["Ga", 0.1667, 0.8333, 0.3855], ["Ga", 0.0, 0.0, 0.3855], ["Ga", 0.1667, 0.3333, 0.3855], ["Ga", 0.3333, 0.6667, 0.3855], ["Ga", 0.3333, 0.1667, 0.3855], ["Ga", 0.5, 0.5, 0.3855], ["Ga", 0.6667, 0.8333, 0.3855], ["Ga", 0.5, 0.0, 0.3855], ["Ga", 0.6667, 0.3333, 0.3855], ["Ga", 0.8333, 0.6667, 0.3855], ["Ga", 0.8333, 0.1667, 0.3855], ["N", 0.1667, 0.6667, 0.3715], ["N", 0.3333, 1.0, 0.3715], ["N", 0.1667, 0.1667, 0.3715], ["N", 0.3333, 0.5, 0.3715], ["N", 0.5, 0.8333, 0.3715], ["N", 0.5, 0.3333, 0.3715], ["N", 0.6667, 0.6667, 0.3715], ["N", 0.8333, 1.0, 0.3715], ["N", 0.6667, 0.1667, 0.3715], ["N", 0.8333, 0.5, 0.3715], ["N", 0.0, 0.8333, 0.3715], ["N", 1.0, 0.3333, 0.3715], ["H", 0.3333, 1.0, 0.3493], ["H", 0.1667, 0.1667, 0.3493], ["H", 0.3333, 0.5, 0.3493], ["H", 0.5, 0.8333, 0.3493], ["H", 0.6667, 0.6667, 0.3493], ["H", 0.6667, 0.1667, 0.3493], ["H", 0.8333, 0.5, 0.3493], ["H", 0.0, 0.8333, 0.3493], ["H", 1.0, 0.3333, 0.3493], ["Ga", 0.9985, 0.5007, 0.9997], ["Ga", 0.1624, 0.8336, 0.9998], ["Ga", 0.9965, 0.9962, 0.0012], ["Ga", 0.1645, 0.334, 0.0017], ["Ga", 0.3338, 0.6685, 0.0072], ["Ga", 0.3328, 0.17, 0.002], ["Ga", 0.4992, 0.4997, 0.9993], ["Ga", 0.6662, 0.8319, 0.9984], ["Ga", 0.5004, 0.004, 0.9992], ["Ga", 0.6649, 0.3314, 0.9986], ["Ga", 0.8303, 0.6622, 0.0007], ["Ga", 0.8379, 0.164, 0.9991], ["N", 0.1669, 0.6692, 0.0143], ["N", 0.3309, 0.9997, 0.0137], ["N", 0.1633, 0.1658, 0.0147], ["N", 0.3349, 0.502, 0.0148], ["N", 0.5006, 0.8373, 0.0135], ["N", 0.5011, 0.3352, 0.0147], ["N", 0.6641, 0.6655, 0.0136], ["N", 0.8296, 0.995, 0.0144], ["N", 0.6704, 0.1672, 0.0128], ["N", 0.8305, 0.4953, 0.0143], ["N", 0.9956, 0.8291, 0.0149], ["N", 0.9999, 0.336, 0.014], ["Ga", 0.165, 0.667, 0.0574], ["Ga", 0.3331, 0.9997, 0.0564], ["Ga", 0.1661, 0.1661, 0.057], ["Ga", 0.3342, 0.4989, 0.0576], ["Ga", 0.5024, 0.836, 0.057], ["Ga", 0.5011, 0.334, 0.0567], ["Ga", 0.6665, 0.6667, 0.0562], ["Ga", 0.8327, 0.9993, 0.0565], ["Ga", 0.6679, 0.1676, 0.0558], ["Ga", 0.8324, 0.4988, 0.0565], ["Ga", 0.9991, 0.8326, 0.0569], ["Ga", 0.9994, 0.3336, 0.0565], ["N", 0.0, 0.5, 0.0706], ["N", 0.1667, 0.8333, 0.0706], ["N", 0.0, 0.0, 0.0706], ["N", 0.1667, 0.3333, 0.0706], ["N", 0.3333, 0.6667, 0.0706], ["N", 0.3333, 0.1667, 0.0706], ["N", 0.5, 0.5, 0.0706], ["N", 0.6667, 0.8333, 0.0706], ["N", 0.5, 0.0, 0.0706], ["N", 0.6667, 0.3333, 0.0706], ["N", 0.8333, 0.6667, 0.0706], ["N", 0.8333, 0.1667, 0.0706], ["Ga", 0.0, 0.5, 0.1133], ["Ga", 0.1667, 0.8333, 0.1133], ["Ga", 0.0, 0.0, 0.1133], ["Ga", 0.1667, 0.3333, 0.1133], ["Ga", 0.3333, 0.6667, 0.1133], ["Ga", 0.3333, 0.1667, 0.1133], ["Ga", 0.5, 0.5, 0.1133], ["Ga", 0.6667, 0.8333, 0.1133], ["Ga", 0.5, 0.0, 0.1133], ["Ga", 0.6667, 0.3333, 0.1133], ["Ga", 0.8333, 0.6667, 0.1133], ["Ga", 0.8333, 0.1667, 0.1133], ["N", 0.1667, 0.6667, 0.1273], ["N", 0.3333, 1.0, 0.1273], ["N", 0.1667, 0.1667, 0.1273], ["N", 0.3333, 0.5, 0.1273], ["N", 0.5, 0.8333, 0.1273], ["N", 0.5, 0.3333, 0.1273], ["N", 0.6667, 0.6667, 0.1273], ["N", 0.8333, 1.0, 0.1273], ["N", 0.6667, 0.1667, 0.1273], ["N", 0.8333, 0.5, 0.1273], ["N", 0.0, 0.8333, 0.1273], ["N", 1.0, 0.3333, 0.1273], ["Ga", 0.1667, 0.6667, 0.17], ["Ga", 0.3333, 1.0, 0.17], ["Ga", 0.1667, 0.1667, 0.17], ["Ga", 0.3333, 0.5, 0.17], ["Ga", 0.5, 0.8333, 0.17], ["Ga", 0.5, 0.3333, 0.17], ["Ga", 0.6667, 0.6667, 0.17], ["Ga", 0.8333, 1.0, 0.17], ["Ga", 0.6667, 0.1667, 0.17], ["Ga", 0.8333, 0.5, 0.17], ["Ga", 0.0, 0.8333, 0.17], ["Ga", 1.0, 0.3333, 0.17], ["N", 0.0, 0.5, 0.184], ["N", 0.1667, 0.8333, 0.184], ["N", 0.0, 0.0, 0.184], ["N", 0.1667, 0.3333, 0.184], ["N", 0.3333, 0.6667, 0.184], ["N", 0.3333, 0.1667, 0.184], ["N", 0.5, 0.5, 0.184], ["N", 0.6667, 0.8333, 0.184], ["N", 0.5, 0.0, 0.184], ["N", 0.6667, 0.3333, 0.184], ["N", 0.8333, 0.6667, 0.184], ["N", 0.8333, 0.1667, 0.184], ["Ga", 0.0, 0.5, 0.2267], ["Ga", 0.1667, 0.8333, 0.2267], ["Ga", 0.0, 0.0, 0.2267], ["Ga", 0.1667, 0.3333, 0.2267], ["Ga", 0.3333, 0.6667, 0.2267], ["Ga", 0.3333, 0.1667, 0.2267], ["Ga", 0.5, 0.5, 0.2267], ["Ga", 0.6667, 0.8333, 0.2267], ["Ga", 0.5, 0.0, 0.2267], ["Ga", 0.6667, 0.3333, 0.2267], ["Ga", 0.8333, 0.6667, 0.2267], ["Ga", 0.8333, 0.1667, 0.2267], ["N", 0.1667, 0.6667, 0.2406], ["N", 0.3333, 1.0, 0.2406], ["N", 0.1667, 0.1667, 0.2406], ["N", 0.3333, 0.5, 0.2406], ["N", 0.5, 0.8333, 0.2406], ["N", 0.5, 0.3333, 0.2406], ["N", 0.6667, 0.6667, 0.2406], ["N", 0.8333, 1.0, 0.2406], ["N", 0.6667, 0.1667, 0.2406], ["N", 0.8333, 0.5, 0.2406], ["N", 0.0, 0.8333, 0.2406], ["N", 1.0, 0.3333, 0.2406], ["H", 0.3333, 1.0, 0.2629], ["H", 0.1667, 0.1667, 0.2629], ["H", 0.3333, 0.5, 0.2629], ["H", 0.5, 0.8333, 0.2629], ["H", 0.6667, 0.6667, 0.2629], ["H", 0.6667, 0.1667, 0.2629], ["H", 0.8333, 0.5, 0.2629], ["H", 0.0, 0.8333, 0.2629], ["H", 1.0, 0.3333, 0.2629], ["O", 0.8091, 0.6218, 0.9613], ["Ta", 0.6405, 0.6527, 0.7512], ["Ta", 0.8838, 0.0077, 0.7745], ["O", 0.2712, 0.4003, 0.9028], ["O", 0.6691, 0.6503, 0.9155], ["O", 0.9861, 0.0278, 0.6511], ["Ge", 0.9486, 0.1052, 0.9335], ["O", 0.3037, 0.6512, 0.6529], ["O", 0.2992, 0.1573, 0.6532], ["O", 0.4875, 0.8739, 0.7921], ["O", 0.5584, 0.4077, 0.8253], ["O", 0.0268, 0.7265, 0.7408], ["O", 0.8259, 0.5143, 0.9133], ["Ge", 0.7721, 0.437, 0.735], ["O", 0.708, 0.9715, 0.7476], ["O", 0.0511, 0.333, 0.8058], ["O", 0.1918, 0.6815, 0.696], ["O", 0.4893, 0.3373, 0.9166], ["Ge", 0.4452, 0.2321, 0.8141], ["O", 0.9908, 0.9808, 0.9611], ["O", 0.2917, 0.9138, 0.8682], ["Ta", 0.1193, 0.622, 0.7497], ["O", 0.5027, 0.7113, 0.742], ["Ge", 0.4276, 0.0825, 0.8647], ["O", 0.6327, 0.3233, 0.9583], ["O", 0.1985, 0.8598, 0.6517], ["O", 0.4958, 0.4604, 0.6537], ["O", 0.7494, 0.5614, 0.7526], ["O", 0.6085, 0.2906, 0.7328], ["Ta", 0.0628, 0.5099, 0.8277], ["O", 0.5243, 0.5609, 0.7837], ["O", 0.7101, 0.1839, 0.7905], ["Ge", 0.1083, 0.315, 0.8839], ["O", 0.8568, 0.472, 0.7014], ["O", 0.2863, 0.0205, 0.9219], ["O", 0.305, 0.2474, 0.7977], ["O", 0.5443, 0.5091, 0.7169], ["O", 0.3211, 0.6767, 0.8596], ["O", 0.7587, 0.7635, 0.7108], ["Ge", 0.5037, 0.7575, 0.8641], ["O", 0.8638, 0.7155, 0.6531], ["O", 0.7652, 0.8029, 0.774], ["Ge", 0.2125, 0.7377, 0.8732], ["O", 0.8579, 0.0354, 0.6935], ["O", 0.1322, 0.3171, 0.6518], ["O", 0.2405, 0.0003, 0.7491], ["O", 0.1114, 0.199, 0.8581], ["O", 0.5677, 0.6657, 0.8442], ["O", 0.1348, 0.4886, 0.728], ["Ta", 0.1606, 0.2482, 0.8187], ["O", 0.068, 0.9303, 0.6946], ["Ta", 0.1502, 0.4956, 0.6848], ["Ta", 0.8394, 0.8418, 0.6758], ["Ta", 0.4217, 0.3925, 0.6908], ["O", 0.883, 0.4133, 0.8158], ["O", 0.4737, 0.9539, 0.6467], ["O", 0.8227, 0.9562, 0.9142], ["O", 0.9254, 0.1909, 0.7619], ["O", 0.0745, 0.4263, 0.863], ["O", 0.0754, 0.6651, 0.8478], ["O", 0.0335, 0.0721, 0.8013], ["O", 0.9043, 0.4331, 0.758], ["O", 0.487, 0.4814, 0.9588], ["Ge", 0.0783, 0.9011, 0.7336], ["O", 0.7767, 0.002, 0.8102], ["O", 0.0005, 0.8171, 0.9153], ["O", 0.5739, 0.9301, 0.8519], ["Ta", 0.6673, 0.4974, 0.933], ["Ge", 0.2284, 0.0064, 0.6741], ["Ta", 0.6212, 0.0204, 0.8143], ["Ge", 0.1149, 0.964, 0.936], ["Ta", 0.4692, 0.1484, 0.9344], ["O", 0.5174, 0.0101, 0.7378], ["O", 0.1328, 0.1373, 0.9241], ["Ge", 0.4866, 0.5184, 0.8205], ["O", 0.7136, 0.1845, 0.6977], ["O", 0.136, 0.5961, 0.79], ["Ge", 0.8267, 0.3402, 0.6743], ["O", 0.6936, 0.3361, 0.6527], ["O", 0.497, 0.0337, 0.9599], ["O", 0.5281, 0.7789, 0.9018], ["O", 0.3605, 0.2177, 0.7107], ["O", 0.204, 0.3569, 0.9628], ["O", 0.1426, 0.6692, 0.9075], ["O", 0.2969, 0.7723, 0.7496], ["Ta", 0.9976, 0.6535, 0.932], ["O", 0.6215, 0.8073, 0.9601], ["O", 0.9846, 0.9777, 0.7447], ["Ta", 0.3164, 0.3328, 0.9365], ["Ta", 0.3581, 0.83, 0.6748], ["O", 0.9785, 0.31, 0.692], ["Ge", 0.4769, 0.8432, 0.7545], ["Ta", 0.6872, 0.0163, 0.7097], ["O", 0.0152, 0.5437, 0.9612], ["Ta", 0.4324, 0.128, 0.7398], ["O", 0.3436, 0.981, 0.6968], ["O", 0.3078, 0.4446, 0.828], ["O", 0.125, 0.8268, 0.9604], ["O", 0.9733, 0.2405, 0.9087], ["O", 0.9976, 0.4783, 0.6543], ["O", 0.5208, 0.8609, 0.6953], ["Ge", 0.9697, 0.1755, 0.6665], ["O", 0.6952, 0.831, 0.6526], ["O", 0.3403, 0.1908, 0.9617], ["O", 0.5307, 0.1318, 0.8964], ["O", 0.5393, 0.1322, 0.8332], ["Ge", 0.6684, 0.8065, 0.924], ["O", 0.4637, 0.1653, 0.7798], ["O", 0.8791, 0.1584, 0.9614], ["Ge", 0.887, 0.3004, 0.7838], ["O", 0.2933, 0.4537, 0.6936], ["O", 0.8306, 0.1812, 0.6482], ["O", 0.3453, 0.1653, 0.8479]]}, "structure_after_r2scan": {"lattice_angstrom": [[9.567, 5.524, 0.0], [-9.567, 5.524, 0.0], [0.0, 0.0, 45.834]], "sites_fractional": [["Ga", 0.0008, 0.4992, 0.6132], ["Ga", 0.169, 0.8351, 0.6111], ["Ga", 0.0001, 0.0045, 0.6105], ["Ga", 0.1644, 0.3318, 0.6113], ["Ga", 0.3334, 0.6639, 0.6123], ["Ga", 0.332, 0.1652, 0.6126], ["Ga", 0.5026, 0.4954, 0.6138], ["Ga", 0.6685, 0.8321, 0.6128], ["Ga", 0.4995, 0.9974, 0.6088], ["Ga", 0.6704, 0.334, 0.6134], ["Ga", 0.8371, 0.6702, 0.614], ["Ga", 0.8308, 0.1677, 0.6083], ["N", 0.1671, 0.6663, 0.5986], ["N", 0.3333, 0.0017, 0.597], ["N", 0.1681, 0.1682, 0.5976], ["N", 0.3354, 0.4977, 0.5994], ["N", 0.5012, 0.8274, 0.5977], ["N", 0.5011, 0.3294, 0.599], ["N", 0.6673, 0.6637, 0.5992], ["N", 0.8314, 0.9992, 0.5971], ["N", 0.664, 0.1666, 0.5969], ["N", 0.8369, 0.5043, 0.5991], ["N", 0.0024, 0.8373, 0.5984], ["N", 0.0009, 0.3358, 0.5967], ["Ga", 0.1664, 0.6662, 0.5559], ["Ga", 0.3329, 0.0008, 0.5551], ["Ga", 0.1672, 0.1671, 0.5553], ["Ga", 0.3342, 0.4998, 0.5562], ["Ga", 0.5005, 0.8317, 0.5554], ["Ga", 0.5003, 0.3326, 0.5563], ["Ga", 0.6668, 0.666, 0.5564], ["Ga", 0.8326, 0.9992, 0.555], ["Ga", 0.6661, 0.1674, 0.5549], ["Ga", 0.8341, 0.501, 0.5564], ["Ga", 0.9999, 0.8334, 0.5557], ["Ga", 0.0008, 0.3347, 0.5549], ["N", 0.0, 0.5, 0.5415], ["N", 0.1667, 0.8333, 0.5415], ["N", 0.0, 0.0, 0.5415], ["N", 0.1667, 0.3333, 0.5415], ["N", 0.3333, 0.6667, 0.5415], ["N", 0.3333, 0.1667, 0.5415], ["N", 0.5, 0.5, 0.5415], ["N", 0.6667, 0.8333, 0.5415], ["N", 0.5, 0.0, 0.5415], ["N", 0.6667, 0.3333, 0.5415], ["N", 0.8333, 0.6667, 0.5415], ["N", 0.8333, 0.1667, 0.5415], ["Ga", 0.0, 0.5, 0.4988], ["Ga", 0.1667, 0.8333, 0.4988], ["Ga", 0.0, 0.0, 0.4988], ["Ga", 0.1667, 0.3333, 0.4988], ["Ga", 0.3333, 0.6667, 0.4988], ["Ga", 0.3333, 0.1667, 0.4988], ["Ga", 0.5, 0.5, 0.4988], ["Ga", 0.6667, 0.8333, 0.4988], ["Ga", 0.5, 0.0, 0.4988], ["Ga", 0.6667, 0.3333, 0.4988], ["Ga", 0.8333, 0.6667, 0.4988], ["Ga", 0.8333, 0.1667, 0.4988], ["N", 0.1667, 0.6667, 0.4849], ["N", 0.3333, 1.0, 0.4849], ["N", 0.1667, 0.1667, 0.4849], ["N", 0.3333, 0.5, 0.4849], ["N", 0.5, 0.8333, 0.4849], ["N", 0.5, 0.3333, 0.4849], ["N", 0.6667, 0.6667, 0.4849], ["N", 0.8333, 1.0, 0.4849], ["N", 0.6667, 0.1667, 0.4849], ["N", 0.8333, 0.5, 0.4849], ["N", 0.0, 0.8333, 0.4849], ["N", 1.0, 0.3333, 0.4849], ["Ga", 0.1667, 0.6667, 0.4422], ["Ga", 0.3333, 1.0, 0.4422], ["Ga", 0.1667, 0.1667, 0.4422], ["Ga", 0.3333, 0.5, 0.4422], ["Ga", 0.5, 0.8333, 0.4422], ["Ga", 0.5, 0.3333, 0.4422], ["Ga", 0.6667, 0.6667, 0.4422], ["Ga", 0.8333, 1.0, 0.4422], ["Ga", 0.6667, 0.1667, 0.4422], ["Ga", 0.8333, 0.5, 0.4422], ["Ga", 0.0, 0.8333, 0.4422], ["Ga", 1.0, 0.3333, 0.4422], ["N", 0.0, 0.5, 0.4282], ["N", 0.1667, 0.8333, 0.4282], ["N", 0.0, 0.0, 0.4282], ["N", 0.1667, 0.3333, 0.4282], ["N", 0.3333, 0.6667, 0.4282], ["N", 0.3333, 0.1667, 0.4282], ["N", 0.5, 0.5, 0.4282], ["N", 0.6667, 0.8333, 0.4282], ["N", 0.5, 0.0, 0.4282], ["N", 0.6667, 0.3333, 0.4282], ["N", 0.8333, 0.6667, 0.4282], ["N", 0.8333, 0.1667, 0.4282], ["Ga", 0.0, 0.5, 0.3855], ["Ga", 0.1667, 0.8333, 0.3855], ["Ga", 0.0, 0.0, 0.3855], ["Ga", 0.1667, 0.3333, 0.3855], ["Ga", 0.3333, 0.6667, 0.3855], ["Ga", 0.3333, 0.1667, 0.3855], ["Ga", 0.5, 0.5, 0.3855], ["Ga", 0.6667, 0.8333, 0.3855], ["Ga", 0.5, 0.0, 0.3855], ["Ga", 0.6667, 0.3333, 0.3855], ["Ga", 0.8333, 0.6667, 0.3855], ["Ga", 0.8333, 0.1667, 0.3855], ["N", 0.1667, 0.6667, 0.3715], ["N", 0.3333, 1.0, 0.3715], ["N", 0.1667, 0.1667, 0.3715], ["N", 0.3333, 0.5, 0.3715], ["N", 0.5, 0.8333, 0.3715], ["N", 0.5, 0.3333, 0.3715], ["N", 0.6667, 0.6667, 0.3715], ["N", 0.8333, 1.0, 0.3715], ["N", 0.6667, 0.1667, 0.3715], ["N", 0.8333, 0.5, 0.3715], ["N", 0.0, 0.8333, 0.3715], ["N", 1.0, 0.3333, 0.3715], ["H", 0.3333, 1.0, 0.3493], ["H", 0.1667, 0.1667, 0.3493], ["H", 0.3333, 0.5, 0.3493], ["H", 0.5, 0.8333, 0.3493], ["H", 0.6667, 0.6667, 0.3493], ["H", 0.6667, 0.1667, 0.3493], ["H", 0.8333, 0.5, 0.3493], ["H", 0.0, 0.8333, 0.3493], ["H", 1.0, 0.3333, 0.3493], ["Ga", 0.9994, 0.502, 0.9991], ["Ga", 0.1628, 0.8342, 0.9996], ["Ga", 0.9971, 0.9969, 0.0011], ["Ga", 0.1651, 0.3344, 0.0017], ["Ga", 0.3345, 0.6689, 0.0067], ["Ga", 0.3329, 0.1705, 0.0021], ["Ga", 0.4996, 0.5001, 0.9994], ["Ga", 0.6669, 0.8327, 0.9984], ["Ga", 0.5009, 0.0044, 0.9996], ["Ga", 0.6654, 0.3323, 0.9988], ["Ga", 0.8305, 0.6629, 0.0005], ["Ga", 0.8383, 0.1647, 0.9988], ["N", 0.1675, 0.6698, 0.0141], ["N", 0.331, 0.0003, 0.0137], ["N", 0.1638, 0.1664, 0.0148], ["N", 0.3354, 0.5025, 0.0148], ["N", 0.5014, 0.8376, 0.0136], ["N", 0.5016, 0.3357, 0.0147], ["N", 0.6645, 0.6662, 0.0136], ["N", 0.8305, 0.9961, 0.0143], ["N", 0.6712, 0.1681, 0.0129], ["N", 0.8316, 0.4965, 0.0141], ["N", 0.996, 0.8296, 0.0147], ["N", 0.0003, 0.337, 0.0138], ["Ga", 0.165, 0.667, 0.0571], ["Ga", 0.3329, 0.9997, 0.0564], ["Ga", 0.166, 0.1661, 0.057], ["Ga", 0.3342, 0.4991, 0.0575], ["Ga", 0.5023, 0.8359, 0.0569], ["Ga", 0.5011, 0.3341, 0.0567], ["Ga", 0.6666, 0.6668, 0.0561], ["Ga", 0.8328, 0.9995, 0.0564], ["Ga", 0.6682, 0.1678, 0.0558], ["Ga", 0.8325, 0.499, 0.0563], ["Ga", 0.999, 0.8327, 0.0568], ["Ga", 0.9993, 0.3338, 0.0563], ["N", 0.0, 0.5, 0.0706], ["N", 0.1667, 0.8333, 0.0706], ["N", 0.0, 0.0, 0.0706], ["N", 0.1667, 0.3333, 0.0706], ["N", 0.3333, 0.6667, 0.0706], ["N", 0.3333, 0.1667, 0.0706], ["N", 0.5, 0.5, 0.0706], ["N", 0.6667, 0.8333, 0.0706], ["N", 0.5, 0.0, 0.0706], ["N", 0.6667, 0.3333, 0.0706], ["N", 0.8333, 0.6667, 0.0706], ["N", 0.8333, 0.1667, 0.0706], ["Ga", 0.0, 0.5, 0.1133], ["Ga", 0.1667, 0.8333, 0.1133], ["Ga", 0.0, 0.0, 0.1133], ["Ga", 0.1667, 0.3333, 0.1133], ["Ga", 0.3333, 0.6667, 0.1133], ["Ga", 0.3333, 0.1667, 0.1133], ["Ga", 0.5, 0.5, 0.1133], ["Ga", 0.6667, 0.8333, 0.1133], ["Ga", 0.5, 0.0, 0.1133], ["Ga", 0.6667, 0.3333, 0.1133], ["Ga", 0.8333, 0.6667, 0.1133], ["Ga", 0.8333, 0.1667, 0.1133], ["N", 0.1667, 0.6667, 0.1273], ["N", 0.3333, 1.0, 0.1273], ["N", 0.1667, 0.1667, 0.1273], ["N", 0.3333, 0.5, 0.1273], ["N", 0.5, 0.8333, 0.1273], ["N", 0.5, 0.3333, 0.1273], ["N", 0.6667, 0.6667, 0.1273], ["N", 0.8333, 1.0, 0.1273], ["N", 0.6667, 0.1667, 0.1273], ["N", 0.8333, 0.5, 0.1273], ["N", 0.0, 0.8333, 0.1273], ["N", 1.0, 0.3333, 0.1273], ["Ga", 0.1667, 0.6667, 0.17], ["Ga", 0.3333, 1.0, 0.17], ["Ga", 0.1667, 0.1667, 0.17], ["Ga", 0.3333, 0.5, 0.17], ["Ga", 0.5, 0.8333, 0.17], ["Ga", 0.5, 0.3333, 0.17], ["Ga", 0.6667, 0.6667, 0.17], ["Ga", 0.8333, 1.0, 0.17], ["Ga", 0.6667, 0.1667, 0.17], ["Ga", 0.8333, 0.5, 0.17], ["Ga", 0.0, 0.8333, 0.17], ["Ga", 1.0, 0.3333, 0.17], ["N", 0.0, 0.5, 0.184], ["N", 0.1667, 0.8333, 0.184], ["N", 0.0, 0.0, 0.184], ["N", 0.1667, 0.3333, 0.184], ["N", 0.3333, 0.6667, 0.184], ["N", 0.3333, 0.1667, 0.184], ["N", 0.5, 0.5, 0.184], ["N", 0.6667, 0.8333, 0.184], ["N", 0.5, 0.0, 0.184], ["N", 0.6667, 0.3333, 0.184], ["N", 0.8333, 0.6667, 0.184], ["N", 0.8333, 0.1667, 0.184], ["Ga", 0.0, 0.5, 0.2267], ["Ga", 0.1667, 0.8333, 0.2267], ["Ga", 0.0, 0.0, 0.2267], ["Ga", 0.1667, 0.3333, 0.2267], ["Ga", 0.3333, 0.6667, 0.2267], ["Ga", 0.3333, 0.1667, 0.2267], ["Ga", 0.5, 0.5, 0.2267], ["Ga", 0.6667, 0.8333, 0.2267], ["Ga", 0.5, 0.0, 0.2267], ["Ga", 0.6667, 0.3333, 0.2267], ["Ga", 0.8333, 0.6667, 0.2267], ["Ga", 0.8333, 0.1667, 0.2267], ["N", 0.1667, 0.6667, 0.2406], ["N", 0.3333, 1.0, 0.2406], ["N", 0.1667, 0.1667, 0.2406], ["N", 0.3333, 0.5, 0.2406], ["N", 0.5, 0.8333, 0.2406], ["N", 0.5, 0.3333, 0.2406], ["N", 0.6667, 0.6667, 0.2406], ["N", 0.8333, 1.0, 0.2406], ["N", 0.6667, 0.1667, 0.2406], ["N", 0.8333, 0.5, 0.2406], ["N", 0.0, 0.8333, 0.2406], ["N", 1.0, 0.3333, 0.2406], ["H", 0.3333, 1.0, 0.2629], ["H", 0.1667, 0.1667, 0.2629], ["H", 0.3333, 0.5, 0.2629], ["H", 0.5, 0.8333, 0.2629], ["H", 0.6667, 0.6667, 0.2629], ["H", 0.6667, 0.1667, 0.2629], ["H", 0.8333, 0.5, 0.2629], ["H", 0.0, 0.8333, 0.2629], ["H", 1.0, 0.3333, 0.2629], ["O", 0.8077, 0.625, 0.9611], ["Ta", 0.6458, 0.6575, 0.7512], ["Ta", 0.8855, 0.0119, 0.7742], ["O", 0.2734, 0.4072, 0.9036], ["O", 0.6685, 0.6537, 0.9154], ["O", 0.9871, 0.0287, 0.6511], ["Ge", 0.9517, 0.1111, 0.9332], ["O", 0.3074, 0.6513, 0.6531], ["O", 0.3013, 0.1537, 0.6533], ["O", 0.496, 0.8961, 0.7919], ["O", 0.5503, 0.4188, 0.8293], ["O", 0.045, 0.7364, 0.7404], ["O", 0.8241, 0.5177, 0.9129], ["Ge", 0.7901, 0.4533, 0.7354], ["O", 0.7067, 0.9741, 0.748], ["O", 0.0565, 0.3292, 0.8049], ["O", 0.1925, 0.678, 0.6959], ["O", 0.4886, 0.3391, 0.917], ["Ge", 0.4534, 0.2429, 0.8174], ["O", 0.9955, 0.9867, 0.9612], ["O", 0.3074, 0.9183, 0.8711], ["Ta", 0.1423, 0.6325, 0.747], ["O", 0.5091, 0.7169, 0.7435], ["Ge", 0.438, 0.0878, 0.8663], ["O", 0.6337, 0.3261, 0.9585], ["O", 0.1928, 0.8522, 0.6513], ["O", 0.5048, 0.4633, 0.653], ["O", 0.7672, 0.5792, 0.7521], ["O", 0.6272, 0.3052, 0.7367], ["Ta", 0.1108, 0.5263, 0.825], ["O", 0.5285, 0.5554, 0.783], ["O", 0.7268, 0.2082, 0.7929], ["Ge", 0.1116, 0.3251, 0.8841], ["O", 0.8635, 0.4814, 0.7007], ["O", 0.2898, 0.0254, 0.9221], ["O", 0.314, 0.2576, 0.8001], ["O", 0.5543, 0.5179, 0.7166], ["O", 0.33, 0.6815, 0.8603], ["O", 0.761, 0.771, 0.7112], ["Ge", 0.5129, 0.7708, 0.8635], ["O", 0.8637, 0.7182, 0.6532], ["O", 0.766, 0.8092, 0.7745], ["Ge", 0.2174, 0.7407, 0.8724], ["O", 0.8598, 0.0405, 0.6938], ["O", 0.1333, 0.3172, 0.6514], ["O", 0.2535, 0.0143, 0.7494], ["O", 0.1214, 0.2096, 0.8591], ["O", 0.5686, 0.6771, 0.8422], ["O", 0.1507, 0.4893, 0.7272], ["Ta", 0.1605, 0.2453, 0.8191], ["O", 0.0715, 0.9366, 0.6953], ["Ta", 0.1574, 0.4933, 0.6844], ["Ta", 0.8401, 0.8448, 0.6759], ["Ta", 0.4353, 0.3972, 0.6904], ["O", 0.9292, 0.4462, 0.8131], ["O", 0.4719, 0.952, 0.6469], ["O", 0.8292, 0.9602, 0.9139], ["O", 0.9228, 0.1933, 0.7614], ["O", 0.0854, 0.4383, 0.8629], ["O", 0.1033, 0.6789, 0.843], ["O", 0.0354, 0.0733, 0.8018], ["O", 0.9247, 0.4471, 0.7565], ["O", 0.4872, 0.4833, 0.959], ["Ge", 0.0911, 0.9097, 0.7342], ["O", 0.7811, 0.0122, 0.8099], ["O", 0.0017, 0.8214, 0.9153], ["O", 0.5798, 0.9433, 0.852], ["Ta", 0.6661, 0.5005, 0.9328], ["Ge", 0.2252, 0.9993, 0.6732], ["Ta", 0.6315, 0.0389, 0.8147], ["Ge", 0.1178, 0.9682, 0.936], ["Ta", 0.4723, 0.1512, 0.9354], ["O", 0.5292, 0.0283, 0.7376], ["O", 0.1352, 0.1412, 0.9236], ["Ge", 0.4798, 0.5266, 0.8197], ["O", 0.7184, 0.1957, 0.6972], ["O", 0.1765, 0.6054, 0.7862], ["Ge", 0.8329, 0.3494, 0.6739], ["O", 0.698, 0.3415, 0.6524], ["O", 0.4975, 0.0341, 0.9605], ["O", 0.5375, 0.7908, 0.9013], ["O", 0.3836, 0.2287, 0.7116], ["O", 0.2019, 0.3556, 0.9629], ["O", 0.1367, 0.6689, 0.9058], ["O", 0.317, 0.7889, 0.7456], ["Ta", 0.9965, 0.6558, 0.9314], ["O", 0.6255, 0.8118, 0.9599], ["O", 0.9925, 0.9814, 0.7458], ["Ta", 0.316, 0.3342, 0.9365], ["Ta", 0.3613, 0.8306, 0.6757], ["O", 0.9836, 0.3134, 0.692], ["Ge", 0.4943, 0.8586, 0.7545], ["Ta", 0.6916, 0.0285, 0.7098], ["O", 0.0151, 0.5461, 0.9606], ["Ta", 0.4479, 0.1459, 0.7428], ["O", 0.3385, 0.9742, 0.6962], ["O", 0.2971, 0.4625, 0.8244], ["O", 0.1269, 0.8294, 0.9602], ["O", 0.975, 0.2457, 0.9084], ["O", 0.0012, 0.4798, 0.6538], ["O", 0.5279, 0.8695, 0.6959], ["Ge", 0.9716, 0.1771, 0.6665], ["O", 0.6959, 0.8344, 0.6527], ["O", 0.3399, 0.1918, 0.962], ["O", 0.5406, 0.139, 0.8981], ["O", 0.554, 0.1516, 0.8357], ["Ge", 0.6738, 0.813, 0.924], ["O", 0.4723, 0.1738, 0.7834], ["O", 0.8763, 0.1587, 0.9609], ["Ge", 0.9029, 0.317, 0.7837], ["O", 0.3, 0.4487, 0.6922], ["O", 0.8333, 0.1829, 0.6481], ["O", 0.3481, 0.1637, 0.85]]}, "definitions": "The barrier for holes is the channel's valence edge less the insulator's, and that for electrons is the insulator's conduction edge less the channel's. By our own rule, the glass's valence edge passes over one filled level for every 20 anions, which in oxides usually puts it 0.2 to 0.7 eV under the highest, and with nitrogen can put it further. Its conduction edge passes over up to as many empty levels that are spread over fewer than ten atoms.", "run_times": ["r²SCAN and HSE06 on the channel's crystal (4 atoms): 11 s on 16 vCPUs (Intel Xeon).", "melt, quench and vibrations of the glass with PET-MAD, 6 runs (104 atoms): 2,083 to 2,254 s each on 4 vCPUs (AMD EPYC).", "r²SCAN relaxation of the glass in the DFT code, 6 runs (104 atoms): 156 to 1,776 s each on 16 vCPUs (AMD EPYC, Intel Xeon).", "levels of the glass in the DFT code, once with HSE06 and twice with dielectric-dependent PBE0, 6 runs (104 atoms): 282 to 1,200 s each on 16 vCPUs (AMD EPYC, Intel Xeon).", "melt and quench of the insulator on the channel with PET-MAD, 10 runs (281 atoms): 874 to 1,726 s each on 16 vCPUs (AMD EPYC, Intel Xeon).", "r²SCAN relaxation of the stack in the DFT code, 10 runs (371 atoms): 359 to 743 s each on 16 vCPUs (AMD EPYC, Intel Xeon)."]}